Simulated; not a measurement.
{"step": "Si(CH3)2(N(C(CH3)(NCH(CH3)2))(CH(CH3)2))* → Si(CH3)(N(C(CH3)(NCH(CH3)2))(CH(CH3)2))* + CH3*", "face": "Cu(111)", "about": "Part of a network of reactions for the thermal atomic layer deposition of Cu on itself. The slab was cut from the crystal at rev-vdW-DF2's lattice (a = 3.608 Å), and is 6.2 Å thick, with its lowest 50% of atoms held. In rev-vdW-DF2's tests of this slab with Cl, CO and an adatom, a finer k-mesh than the energies' moved an energy of adsorption by up to 0.02 eV (1.4%), a wider cell (where the site was the same) by 0.03 eV (2.2%), and more held layers by 0.04 eV (3.0%), where the percentages are of those energies' mean size.", "method": "Plane-wave PAW DFT in our DFT code. rev-vdW-DF2 made the structures and vibrations, from starts that learned potentials proposed, and r²SCAN+rVV10, optB88-vdW and RPBE are single points on those structures. optB88-vdW is close kin to rev-vdW-DF2, so their agreement shows little, and RPBE has no dispersion, so it binds large fragments too weakly. A star marks what is adsorbed. Each fragment is alone in its cell on a clean face, where a film that grows is crowded and rough. Energies are electronic, with no zero-point energy unless they say so. The slab is Cu100, with its lowest 50 atoms held, in a cell of 1.41 nm² by 25 Å, with a dipole correction. Its k-mesh is 2×2 shifted for structures and 3×3 shifted for energies, which are extrapolated from a Gaussian smearing of 0.2 eV. Each energy had a search for lower electronic states. rev-vdW-DF2's also tested for a magnet, and the other methods have spin only where it found one. Wavenumbers are with the slab held still, so by the reduced mass the stretch of a bond to one of its atoms is too low, by up to about half where that atom is much the lighter. Reactants and products are each at their lowest found, and apart, from runs that aren't among those timed here. Atoms count as bonded within 1.22 times the sum of their covalent radii plus 0.1 Å, and hollows of different stacking aren't told apart.", "search": "The learned potential PET-MAD began 18 scans and 40 guesses with the bonds half made, and refined the lowest, which it also tried at 24 other places. Another learned potential climbed from 32 copies of the lowest tops. DFT tried 4 of the lowest paths, and a lower one may exist. Moves between sites and conformers are taken to be faster than the step. One calculator jumped between all these structures, which is the likely cause of any warning on its trajectory's energy.", "known_errors": ["Against 15 barriers of small molecules on Ru, Rh, Ir and NiAl, derived from measurements (three are those of functionals that match molecular beams, one of them RPBE), the mean absolute error was 0.41 eV (46% of the mean size) in rev-vdW-DF2, 0.50 (55%) in r²SCAN+rVV10, 0.35 (39%) in optB88-vdW and 0.16 (18%) in RPBE. On average rev-vdW-DF2 put the 7 from the gas 0.56 eV (77%) too low, the 5 splittings on the surface 0.29 eV (31%) too low and the 3 recombinations 0.28 eV (22%) too high. In rev-vdW-DF2, 29 differences between them of over 0.2 eV (0.87 on average) were 58% off, and 86% had the right sign. So rev-vdW-DF2 missed our pass mark (0.2 eV and 25%, with differences under 50% off and 85% right in sign). RPBE met it. Trends between faces are barely tested. No measured case had a halogen, a precursor or a large ligand, or was on Mo or a silicide.", "A random 162 steps were searched again on PET-MAD alone, about three times as hard and from another seed. In rev-vdW-DF2 its top was over 0.1 eV lower (about 14% of a typical barrier) in 24, and that much higher in 11. Only 10 of the lower ones were converged saddles that lead to the products, and those were at most 0.5 eV lower.", "As a test of the program alone, VASP made r²SCAN+rVV10 single points on the same structures for 1099 steps of smaller fragments without spin. Its barriers differed from our DFT code's by a mean 0.004 eV (0.6% of their mean size), and by at most 0.03."], "outcome": "The top is a saddle that was converged on DFT's forces, with a negative curvature along its mode. DFT relaxations from its two sides gave the structures before and after it. Those could stop at 0.05 eV/Å, so either may be a shelf and no true minimum.", "top_above_the_reactants_eV": {"r²SCAN+rVV10": 1.46, "optB88-vdW": 1.61, "RPBE": 1.86}, "reaction_energy_eV": {"rev-vdW-DF2": 0.8, "r²SCAN+rVV10": 0.69, "optB88-vdW": 0.91, "RPBE": 0.82, "range": "0.22 eV, 27% of their mean size (0.22 eV without RPBE)", "signs": "agree"}, "rates": {"about": "By transition-state theory, at kT/h over the highest in free energy of the top and the two sides, with no tunnelling, diffusion or count of equivalent paths. Where two fragments meet, a constant is per site, and is to be multiplied by both coverages. The adsorbate's atoms vibrate harmonically on a rigid slab, with imaginary modes and those under 50 cm⁻¹ raised to that, which understates the entropy of what is loosely bound.", "°C": [200, 300, 400], "forward": {"rev-vdW-DF2_zero_point_change_to_the_top_eV": -0.11, "rev-vdW-DF2_prefactor_over_the_top_at_300_°C_per_s": "5.4e+12", "log10_rate_constant_per_s": {"rev-vdW-DF2": [-2.6, 0.1, 2.1], "r²SCAN+rVV10": [-1.7, 0.9, 2.7], "optB88-vdW": [-3.4, -0.5, 1.5], "RPBE": [-6.0, -2.7, -0.3], "range": [4.3, 3.6, 3.0], "range_without_RPBE": [1.7, 1.4, 1.2]}}, "backward": {"rev-vdW-DF2_zero_point_change_to_the_top_eV": -0.01, "rev-vdW-DF2_prefactor_over_the_top_at_300_°C_per_s": "5.6e+11", "log10_rate_constant_per_s": {"rev-vdW-DF2": [4.0, 5.3, 6.3], "r²SCAN+rVV10": [3.6, 5.0, 6.0], "optB88-vdW": [4.4, 5.7, 6.6], "RPBE": [0.8, 2.7, 4.0], "range": [3.6, 3.0, 2.6], "range_without_RPBE": [0.8, 0.7, 0.6]}}}, "in_rev-vdW-DF2": {"apart": {"Si(CH3)2(N(C(CH3)(NCH(CH3)2))(CH(CH3)2))*": "N to 1 Cu; Si to 3 Cu", "CH3*": "C to 3 Cu", "Si(CH3)(N(C(CH3)(NCH(CH3)2))(CH(CH3)2))*": "Si to 3 Cu; N to 1 Cu"}, "along_the_path": {"before": {"eV_against_the_top_on_the_structures_mesh": -1.25, "parting_Si28–C29_Å": 1.91, "bonded": "N to 1 Cu; Si to 3 Cu"}, "top": {"eV_against_the_top_on_the_structures_mesh": 0.0, "parting_Si28–C29_Å": 2.79, "bonded": "N to 1 Cu (×2); Si to 3 Cu; C to 1 Cu"}, "after": {"eV_against_the_top_on_the_structures_mesh": -0.03, "parting_Si28–C29_Å": 3.22, "bonded": "N to 1 Cu; Si to 3 Cu; C to 2 Cu"}}, "at_the_top": {"bonds_to_the_slab_Å": {"N6–Cu(s)": [2.25], "N17–Cu(s)": [2.33], "Si28–Cu(s)": [2.24, 2.33, 2.56], "C29–Cu(s)": [2.09]}, "own_bonds_Å": {"C1–C5": 1.52, "C5–N6": 1.29, "N6–C7": 1.49, "C7–C9": 1.53, "C7–C13": 1.52, "C5–N17": 1.43, "N17–C18": 1.53, "C18–C20": 1.53, "C18–C24": 1.52, "N17–Si28": 1.84, "Si28–C33": 1.9}, "bader_charge_e": -0.05, "bader_charges_e": {"C1": 0.01, "C5": 0.97, "N6": -1.08, "C7": 0.33, "C9": 0.01, "C13": 0.01, "N17": -1.35, "C18": 0.28, "C20": 0.02, "C24": 0.01, "Si28": 1.62, "C29": -0.29, "C33": -0.7}, "work_function_eV": {"clean": 5.04, "with_it": 3.46}, "d_band_centre_of_the_bonded_atoms_when_clean_eV": -2.45, "largest_move_of_a_slab_atom_Å": 0.37, "wavenumbers_cm-1": "119i 49 53 62 85 90 102 107 113 130 141 151 176 181 190 205 217 226 233 238 250 266 274 284 287 301 351 366 384 419 429 464 513 568 569 627 638 653 667 727 765 782 788 866 879 888 901 922 928 946 1002 1006 1081 1097 1111 1114 1135 1148 1184 1185 1218 1270 1293 1305 1333 1337 1341 1345 1347 1354 1366 1385 1395 1400 1405 1411 1414 1419 1423 1429 1432 1439 1447 1450 1542 2688 2734 2859 2867 2911 2931 2937 2941 2946 2953 2969 2975 2976 3004 3005 3008 3011 3011 3016 3021 3031 3035 3086", "structure_Å": "C1 0.00 0.00 4.53; H2 -0.59 0.90 4.70; H3 -0.61 -0.88 4.76; H4 0.84 0.01 5.24; C5 0.52 -0.02 3.10; N6 1.05 -1.06 2.55; C7 1.25 -2.25 3.42; H8 1.25 -1.92 4.47; C9 0.11 -3.26 3.25; H10 0.11 -3.67 2.22; H11 0.24 -4.10 3.95; H12 -0.88 -2.80 3.41; C13 2.61 -2.88 3.17; H14 3.42 -2.13 3.22; H15 2.66 -3.36 2.17; H16 2.81 -3.66 3.92; N17 0.48 1.22 2.40; C18 1.61 2.14 2.85; H19 1.83 2.76 1.95; C20 1.23 3.13 3.96; H21 2.11 3.75 4.18; H22 0.43 3.81 3.63; H23 0.92 2.63 4.89; C24 2.88 1.39 3.19; H25 3.71 2.11 3.27; H26 3.15 0.66 2.41; H27 2.81 0.85 4.15; Si28 -1.08 2.05 1.87; C29 -2.80 -0.14 2.03; H30 -3.32 -1.13 1.91; H31 -1.95 -0.39 2.69; H32 -3.51 0.50 2.57; C33 -2.13 2.63 3.34; H34 -2.32 1.87 4.11; H35 -3.10 2.94 2.91; H36 -1.69 3.52 3.81; Cu(s) 1.58 -1.24 0.36; Cu(s) 0.39 0.96 0.08; Cu(s) -2.26 0.84 0.27; Cu(s) -0.93 3.23 -0.02"}}, "notes": ["Whatever has over nine atoms other than H is in a wider cell than the rest. Each energy is taken against its own cell's clean slab."], "run_times": ["a search for a fragment's poses with the learned potential PET-MAD (136 atoms): 1,195 s on 16 vCPUs (AMD EPYC).", "a search for a step's saddles with the learned potential PET-MAD (136 atoms): 2,566 s on 16 vCPUs (AMD EPYC).", "rev-vdW-DF2 search for a saddle and its ends in our DFT code, with the learned potential PET-MAD choosing the steps, 2 runs (136 atoms): 1,348 to 15,545 s each on 16 vCPUs (Intel Xeon).", "rev-vdW-DF2 relaxation of a slab in our DFT code (100 atoms): 52 s on 16 vCPUs (AMD EPYC).", "rev-vdW-DF2 single point on a slab in our DFT code, with a search for lower electronic states, 2 runs (100 atoms): 39 to 812 s each on 16 vCPUs (AMD EPYC, Intel Xeon).", "r²SCAN+rVV10 single point on a slab in our DFT code, with a search for lower electronic states, 2 runs (100 to 136 atoms): 264 to 658 s each on 16 vCPUs (AMD EPYC, Intel Xeon).", "optB88-vdW single point on a slab in our DFT code, with a search for lower electronic states, 2 runs (100 to 136 atoms): 149 to 194 s each on 16 vCPUs (Intel Xeon).", "RPBE single point on a slab in our DFT code, with a search for lower electronic states, 2 runs (100 to 136 atoms): 109 to 118 s each on 16 vCPUs (Intel Xeon).", "searches for saddles and their ends with a learned potential, and not DFT (136 atoms): 38 s on one shared H100.", "a run of our DFT code that needed more memory (136 atoms): 1,233 s on 16 vCPUs (Intel Xeon).", "rev-vdW-DF2 single point on a slab in our DFT code, with a search for lower electronic states (136 atoms): 385 s on 32 vCPUs (AMD EPYC).", "rev-vdW-DF2 force constants of an adsorbate by finite differences in our DFT code, 6 runs (136 atoms): 1,688 to 5,049 s each on 16 vCPUs (AMD EPYC, Intel Xeon)."]}